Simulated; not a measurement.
{"formula": "Sc2WIr5B2", "space_group": "P4/mbm", "property": "orbital make-up of the electronic states", "method": {"name": "r²SCAN, with Löwdin's projections of the states", "program": "our DFT code", "known_error": "In our tests on 61 crystals, our DFT code and VASP agreed within 0.05 eV on a centre and 1 point on a share nine times in ten, but another choice of orbitals often changes a share by 10 to 60% of itself, and typically moves a centre by 0.1 eV, or by 0.3 for an early metal's d and 0.7 for a metal's p."}, "notes": ["Our DFT code projects the states on free atoms' orbitals, made orthogonal by Löwdin's method, and our own script averages over energy, so counts and shares are approximate.", "A shell's centre is the mean energy of the middle 80% of its filled states, over all its element's atoms, and its marks are the means around their 10% and 90% points. Its count includes its share of the bonds, so a formally empty shell has one too.", "Energies are from the Fermi level, and states are counted down to −12 eV, or −17 for Sc 3d, W 5d and B 2p. A shell may have gaps between its marks, so its centre is a mean and needn't be a level. Weight in a distant band can pull a mark far out, and the centre too.", "Densities of states are of both spins, and are converged to about 5%, except beside narrow peaks and in dips. Those at the Fermi level are averaged over about 0.1 eV, so beside a steep edge they take in its tail.", "The rest of the states lies in shells that aren't named, such as most elements' outer s, or in no orbital, as between the atoms. Most metals' empty p shells aren't projected on, so their neighbours' counts and shares take in part of that weight.", "The d shell of Sc is wide enough to take in part of the neighbours' states, so its weight in the filled states and at the Fermi level can be too high.", "These states are calculated without spin–orbit coupling, which would split Ir 5d and W 5d."], "values": {"filled_shells": {"Sc 3d": {"electrons_per_atom": 1.8, "centre_eV": -3.34, "lower_mark_eV": -6.7, "upper_mark_eV": -0.9}, "W 5d": {"electrons_per_atom": 4.8, "centre_eV": -3.97, "lower_mark_eV": -6.4, "upper_mark_eV": -0.9}, "Ir 5d": {"electrons_per_atom": 7.9, "centre_eV": -3.94, "lower_mark_eV": -6.6, "upper_mark_eV": -1.6}, "B 2p": {"electrons_per_atom": 2.6, "centre_eV": -5.25, "lower_mark_eV": -7.9, "upper_mark_eV": -1.6}}, "states_at_the_fermi_level_per_eV_per_atom": 0.51, "mean_states_per_eV_per_atom_in_ranges_from_the_fermi_level": {"−1.5 to 0 eV": 0.37, "−0.3 to 0 eV": 0.44, "0 to 0.3 eV": 0.53, "0 to 1.5 eV": 0.68}, "shares_at_the_fermi_level_percent": {"Ir 5d": 39, "W 5d": 26, "Sc 3d": 11, "B 2p": 11, "the rest": 13}, "states_at_the_fermi_level_per_eV_per_atom_of_its_element": {"Sc 3d": 0.28, "W 5d": 1.35, "Ir 5d": 0.4, "B 2p": 0.27}}, "structure": {"cell": {"a": 9.195, "c": 3.266}, "sites": [["Sc", "4g", 0.1763, 0.6763, 0], ["W", "2a", 0, 0, 0], ["Ir", "2c", 0, 0.5, 0.5], ["Ir", "8j", 0.0722, 0.2179, 0.5], ["B", "4g", 0.3812, 0.8812, 0]], "relaxed_in": "r²SCAN", "starting_structure": "a calculated one from the Alexandria database"}, "ground_state": {"method": "r²SCAN", "program": "our DFT code", "energy_above_hull_meV_per_atom": 70, "magnetic_order": "none"}, "notes_on_the_results": {"notes": ["Within 1.5 eV of the Fermi level the density of states, per eV and atom and averaged over about 0.1 eV, is highest (0.95) at +0.95 eV. Within 1.5 eV of the Fermi level it is lowest (0.24) at −0.85 eV."]}, "run_times": {"this_property": ["Our DFT code, r²SCAN single point with density of states (20 atoms, 176 k-points, 980-point k-mesh for the density of states): 57 s on 16 vCPUs (Intel Xeon)."]}}